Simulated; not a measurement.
{"material": "amorphous Si₆₁Al₂₇B₁₂ oxynitride with 14% N", "family": "silicate glasses and oxynitrides", "design": {"base": "Si", "second": "B", "second_percent": 12, "third": "Al", "third_percent": 27, "fourth": null, "fourth_percent": 0, "nitrogen": 14}, "nominal_atomic_percent": {"Al": 10.05, "B": 4.47, "N": 8.79, "O": 53.99, "Si": 22.7}, "method": "One cell of this glass, which learned potentials quenched from the melt and DFT then relaxed. One cell's values scatter about the glass's. Springs kept the hot anions from pairing. So fast a quench leaves more disorder than a real glass has, and the composition may really crystallise or unmix. VASP then calculated the cells in r²SCAN+rVV10 at one k-point, without spin. A cell counts as relaxed if no force is over 0.15 eV/Å. A learned potential proposes how the ions follow a strain or a field, and directions in which it slides are pinned. That can leave one cell's modulus a fifth too high. The moduli are Voigt's averages, an upper bound. Neighbours are counted within 1.32 times the cation's usual distance to its three nearest anions, and their means are over the cations. The mean bond length averages each kind of bond's median. The formation energy is from the elements' crystals and molecules, whose runs had their own cutoff and k-meshes, with no correction. The electrons' responses are plain r²SCAN's. The spectrum is of independent electrons on a finer mesh, with the empty bands raised by HSE06's shift. Tauc's line is fitted where α is 30,000 to 200,000 per cm, and no gap is given where it ends well below the cells' lowest transitions. The index is at 633 nm, from ε∞ in a finite field, with that spectrum's dispersion.", "check_against_measurements": {"summary": "Against measurements on dense films and bulk glasses of oxides and oxynitrides, this method's mean error, and its root-mean-square error in a change, were: density 1% low and 5% (45 cases); Young's modulus 18% low and 21% (29 cases); index 1% high and 3% (34 cases); dielectric constant κ 3% low and 37% (76 cases); Tauc gap 13% low and 23% (31 cases, and 1 with no value). Over amorphous materials of all sorts, they were 1% high and 2% for 50 bond lengths, and 1% high and 13% for 53 coordination numbers. No formation energy or thermal conductivity was compared.", "properties": {"density": {"bar": "met", "least_change_taken_as_resolved": "12%"}, "Young's modulus": {"bar": "missed, with an error in a change of 21% (23% among films), against a bar of 11% and 64% for predicting no change", "least_change_taken_as_resolved": "26%"}, "refractive index": {"bar": "missed, with an error in a change of 4.1% among films, against a bar of 3.5% and 19% for predicting no change", "least_change_taken_as_resolved": "7%"}, "dielectric constant κ": {"bar": "missed, with an error in a change of 37% (45% among films), against a bar of 15% and 90% for predicting no change", "least_change_taken_as_resolved": "57%"}, "Tauc gap": {"bar": "missed, with an error in a change of 23%, against a bar of 9% and 39% for predicting no change", "least_change_taken_as_resolved": "26%"}, "mean bond length": {"bar": "missed, with an error in a change of 2.7% among films, against a bar of 2% and 22% for predicting no change", "least_change_taken_as_resolved": "4%"}, "mean coordination number": {"bar": "missed, with an error in a change of 13% (15% among films), against a bar of 10% and 69% for predicting no change", "least_change_taken_as_resolved": "17%"}}}, "caution": "Some of these results are doubtful; see the notes after them.", "atoms_in_the_cell": {"Al": 10, "B": 4, "N": 8, "O": 53, "Si": 22}, "density_g_per_cm3": 2.408, "youngs_modulus_gpa": 78.032, "mean_coordination": 3.861, "mean_bond_length_angstrom": 1.652, "formation_energy_ev_per_atom": -2.669, "bulk_modulus_gpa": 50.04, "shear_modulus_gpa": 31.462, "failures": [], "structure_from_the_learned_potential": {"cubic_cell_side_angstrom": 10.952, "positions_angstrom": {"Al": [[5.039, 1.445, 8.842], [5.094, 2.969, 0.716], [1.602, 9.185, 1.109], [9.026, 5.335, 6.717], [7.868, 1.723, 4.707], [3.82, 8.826, 9.801], [4.863, 1.424, 3.568], [5.792, 3.245, 6.355], [8.772, 5.395, 0.854], [7.619, 2.665, 8.051]], "B": [[6.527, 8.358, 5.065], [3.859, 6.119, 3.319], [4.737, 4.245, 4.682], [5.154, 5.503, 9.99]], "N": [[10.383, 8.779, 8.252], [7.863, 5.42, 2.443], [10.508, 5.921, 1.062], [8.419, 6.724, 7.75], [4.195, 1.449, 1.716], [6.951, 7.501, 4.208], [4.706, 8.701, 8.169], [9.716, 7.114, 3.583]], "O": [[5.175, 4.789, 5.832], [6.141, 3.224, 2.06], [8.913, 0.422, 5.069], [10.599, 1.001, 3.186], [6.04, 9.254, 5.884], [0.357, 2.894, 4.963], [10.332, 1.883, 0.098], [10.68, 9.547, 4.136], [10.606, 4.652, 6.793], [0.945, 1.819, 8.938], [1.775, 5.071, 5.257], [3.991, 0.384, 4.632], [4.185, 4.811, 3.602], [3.495, 2.199, 9.052], [6.613, 0.88, 3.52], [2.211, 5.694, 0.619], [2.045, 10.718, 1.735], [5.604, 1.575, 10.59], [1.931, 2.156, 0.442], [4.931, 4.391, 10.727], [0.558, 4.116, 10.252], [9.202, 8.372, 5.928], [1.407, 0.482, 5.04], [8.216, 2.044, 9.526], [8.122, 5.871, 10.336], [1.02, 7.968, 2.232], [8.559, 10.219, 2.741], [7.396, 2.443, 6.229], [0.618, 9.202, 10.673], [2.881, 9.436, 6.105], [6.086, 10.419, 1.409], [0.787, 7.501, 5.355], [4.423, 6.663, 10.341], [5.787, 0.179, 7.908], [3.129, 6.925, 4.122], [5.833, 2.819, 8.052], [8.307, 2.905, 3.549], [1.966, 3.272, 7.048], [0.737, 6.736, 9.65], [8.476, 3.559, 0.879], [6.001, 5.636, 8.941], [2.011, 2.109, 3.053], [2.276, 8.656, 8.733], [7.992, 1.113, 1.079], [3.06, 8.297, 0.451], [2.851, 0.814, 7.108], [8.365, 5.34, 5.132], [7.592, 9.233, 7.957], [5.012, 2.832, 4.7], [4.207, 10.415, 10.46], [8.106, 4.338, 8.0], [2.928, 6.969, 6.763], [4.23, 6.542, 2.075]], "Si": [[4.988, 0.336, 0.577], [0.839, 1.645, 4.08], [0.713, 2.499, 10.389], [7.628, 5.753, 8.832], [3.443, 6.717, 0.706], [9.691, 10.751, 3.818], [2.823, 0.043, 5.675], [8.75, 2.108, 0.072], [0.758, 5.629, 10.804], [6.06, 9.569, 7.551], [10.734, 7.004, 2.284], [0.884, 3.977, 6.06], [0.584, 8.368, 9.293], [2.285, 2.03, 8.029], [10.35, 8.143, 4.849], [8.123, 6.328, 3.876], [7.62, 3.759, 2.405], [2.141, 6.628, 5.391], [2.442, 1.303, 1.71], [7.341, 0.149, 2.192], [8.955, 8.329, 7.59], [3.24, 8.451, 7.338]]}}, "structure_relaxed_by_dft": {"cubic_cell_side_angstrom": 10.925, "positions_angstrom": {"Al": [[5.032, 1.447, 8.821], [5.084, 2.971, 0.712], [1.587, 9.17, 1.124], [8.995, 5.326, 6.695], [7.866, 1.718, 4.697], [3.824, 8.78, 9.782], [4.866, 1.409, 3.57], [5.789, 3.252, 6.339], [8.731, 5.382, 0.843], [7.606, 2.656, 8.03]], "B": [[6.512, 8.333, 5.043], [3.857, 6.122, 3.318], [4.725, 4.245, 4.67], [5.133, 5.506, 9.951]], "N": [[10.366, 8.788, 8.218], [7.834, 5.411, 2.431], [10.472, 5.91, 1.046], [8.404, 6.721, 7.726], [4.199, 1.429, 1.726], [6.886, 7.476, 4.157], [4.698, 8.673, 8.139], [9.672, 7.107, 3.569]], "O": [[5.165, 4.796, 5.82], [6.122, 3.209, 2.063], [8.918, 0.424, 5.052], [10.585, 0.991, 3.155], [6.046, 9.238, 5.865], [0.317, 2.891, 4.938], [10.322, 1.873, 0.118], [10.685, 9.517, 4.13], [10.574, 4.641, 6.785], [0.949, 1.79, 8.922], [1.77, 5.043, 5.232], [3.99, 0.36, 4.618], [4.185, 4.809, 3.581], [3.492, 2.206, 9.032], [6.613, 0.865, 3.521], [2.205, 5.68, 0.617], [2.034, 10.701, 1.745], [5.595, 1.575, 10.565], [1.949, 2.168, 0.446], [4.921, 4.403, 10.706], [0.558, 4.106, 10.208], [9.153, 8.365, 5.901], [1.405, 0.493, 5.035], [8.206, 2.03, 9.5], [8.07, 5.858, 10.306], [1.018, 7.936, 2.238], [8.552, 10.16, 2.734], [7.39, 2.44, 6.214], [0.592, 9.17, 10.67], [2.858, 9.387, 6.085], [6.083, 10.372, 1.403], [0.766, 7.453, 5.348], [4.404, 6.678, 10.311], [5.774, 0.184, 7.883], [3.131, 6.917, 4.138], [5.823, 2.82, 8.033], [8.296, 2.895, 3.534], [1.95, 3.233, 7.012], [0.738, 6.723, 9.608], [8.452, 3.549, 0.867], [5.967, 5.644, 8.894], [2.017, 2.13, 3.057], [2.271, 8.637, 8.73], [7.981, 1.102, 1.089], [3.032, 8.29, 0.46], [2.867, 0.789, 7.099], [8.323, 5.336, 5.116], [7.576, 9.217, 7.956], [5.0, 2.824, 4.694], [4.208, 10.376, 10.431], [8.071, 4.335, 7.971], [2.896, 6.93, 6.779], [4.222, 6.563, 2.077]], "Si": [[4.984, 0.326, 0.579], [0.835, 1.648, 4.066], [0.723, 2.49, 10.366], [7.597, 5.754, 8.793], [3.426, 6.717, 0.713], [9.687, 10.713, 3.801], [2.818, 0.025, 5.659], [8.738, 2.09, 0.079], [0.754, 5.619, 10.766], [6.049, 9.545, 7.531], [10.694, 6.983, 2.276], [0.869, 3.959, 6.039], [0.576, 8.363, 9.269], [2.286, 2.006, 8.007], [10.315, 8.12, 4.84], [8.078, 6.324, 3.859], [7.601, 3.751, 2.397], [2.13, 6.601, 5.392], [2.451, 1.311, 1.717], [7.335, 0.127, 2.191], [8.941, 8.324, 7.572], [3.226, 8.419, 7.332]]}}, "notes_on_the_results": {"known_limit": "Over the 6 cells of amorphous Si₆₁Al₂₇B₁₂ oxynitride with 14% N, 2 of the 27 B atoms have only two neighbours. The learned potential's fast quench often leaves such atoms, so boron's coordination here, and the properties that depend on it, needn't be a real glass's."}, "run_times": ["melt and quench on the learned potential PET-MAD-S 1.6 (with VASP's single points, to correct its pressure), 6 runs (97 to 102 atoms): 3,360 to 5,995 s each on 4 vCPUs (AMD EPYC, Intel Xeon).", "r²SCAN+rVV10 relaxation in VASP, 6 runs (97 to 102 atoms): 302 to 602 s each on 16 vCPUs (AMD EPYC, Intel Xeon).", "r²SCAN response to a field in VASP, 4 runs (102 atoms): 932 to 1,718 s each on 16 vCPUs (AMD EPYC, Intel Xeon).", "r²SCAN+rVV10 force constants in VASP, 4 runs (102 atoms): 428 to 702 s each on 16 vCPUs (AMD EPYC).", "r²SCAN+rVV10 elastic constants in VASP, 6 runs (97 to 102 atoms): 608 to 1,019 s each on 16 vCPUs (AMD EPYC, Intel Xeon).", "HSE06 levels in VASP, 4 runs (102 atoms): 93 to 170 s each on 16 vCPUs (AMD EPYC, Intel Xeon).", "r²SCAN optical spectrum in VASP, 4 runs (102 atoms): 369 to 599 s each on 16 vCPUs (AMD EPYC).", "r²SCAN response to a field in VASP (again, by damped steps, as the Born charges had missed their sum rule) (102 atoms): 1,376 s on 16 vCPUs (AMD EPYC)."]}